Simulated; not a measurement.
{"formula": "Ga2AlCrO6", "space_group": "R3", "property": "magnetocrystalline anisotropy and orbital moments", "method": {"name": "r²SCAN with spin–orbit coupling, in the projected form, by second variation", "program": "dft", "known_error": "On insulators with first-row d³ or high-spin d⁵ ions in our tests, it missed the measured anisotropy by up to 0.35 meV per magnetic atom. On eight of those in the DFT code, second variation missed by up to 0.13 meV, which was half of that crystal's measured value, and gave the wrong sign for one with a tiny anisotropy. r²SCAN has no unique form for spins that can tilt. On 60 random magnets with small cells, in the DFT code but with older PAW data and coarser k-meshes, the spin–orbit part in its multicollinear form, which we trust less, differed from the projected form's by a median of 21%, and had the other sign for 6. In the projected form, second variation came within 10% of self-consistent runs for 56 of the 58 of those that had both."}, "notes": ["These values belong to the calculated collinear order, which may well not be the real one, and another order would have others.", "Spin–orbit coupling is added to the collinear state by second variation. In r²SCAN the spin moments within atomic spheres are Cr ±2.41 μB. This calculation leaves out the U, so its moments and gap differ from the ground state's. Without spin–orbit coupling, and on a rough k-mesh, the gap is about 3.5 eV.", "The anisotropy is for 0 K, and includes the dipolar energy. We haven't tested the orbital moments against measurements.", "The remaining notes are on the crystal's structure and ground state.", "In our tests on oxides, the gap in r²SCAN with a U missed measured ones by 0.5 eV on average, and was about as often too wide as too narrow.", "r²SCAN+U can choose the wrong magnetic order, or give one to a crystal that really has none."], "caution": "Some of these results are doubtful; see the notes after them.", "values": {"anisotropy_constant_MJ_per_m3": 0.013, "anisotropy_energy_meV_per_magnetic_atom": 0.0075, "easy_axis": "[−0.67 −0.36 1]", "hard_axis": "[1 0.50 0.07]", "direction_is_clear_of_the_known_error": false, "orbital_moments_μB": {"spins along [−0.67 −0.36 1]": {"Cr": -0.023}, "spins along [−0.01 1 0]": {"Cr": -0.023}}}, "structure": {"cell": {"a": 4.935, "c": 13.35}, "sites": [["Ga", "3a", 0, 0, 0], ["Ga", "3a", 0, 0, 0.4992], ["Al", "3a", 0, 0, 0.2069], ["Cr", "3a", 0, 0, 0.7055], ["O", "9b", 0.0292, 0.3488, 0.2741], ["O", "9b", 0.0373, 0.6712, 0.7772]], "relaxed_in": "r²SCAN+U (U = 1 eV on Cr)", "starting_structure": "a calculated one from the Alexandria database"}, "ground_state": {"method": "r²SCAN+U", "program": "dft", "energy_above_hull_meV_per_atom": 20, "magnetic_order": "antiferromagnetic"}, "notes_on_the_results": {"notes": ["In the calculated order, spins are opposed in 2/3 of the Cr–Cr pairs at 4.93 Å and in 1/3 at 5.28 Å. The real crystal's pattern can be another.", "The easiest direction comes out as [−0.67 −0.36 1]. Spins along [−0.01 1 0] cost 0.0075 meV per magnetic atom more, and along [1 0.50 0.07], the hardest, 0.0342. The barrier between the first two is K = 0.0127 MJ/m³. K is less than semilocal functionals usually miss by in an insulator, so which direction is easier isn't settled. The order has less symmetry than the crystal, and this is for the domain whose spins are reversed by the shortest step along [110] and kept by that along b.", "In meV per magnetic atom, the energy along [−0.01 1 0] less that along [−0.67 −0.36 1] is made of +0.0094 from spin–orbit coupling in second variation and −0.0019 from the dipolar fields between the atoms (without a sample's shape). Half the change in each element's spin–orbit energy is Ga +0.0004, Al +0.0000, Cr +0.0087, O +0.0003. That splits what two elements cause together equally between them, and would add up to the first part if second order were exact.", "Orbital moments are means over a site's atoms, projected on orthogonalised (Löwdin) atomic orbitals, in second variation, and positive where parallel to the atom's spin.", "The dipolar part is summed over the spin density of the run without spin–orbit coupling. It leaves out each atom's field on itself, taking an atom to be all the points that lie nearest to it. With touching spheres as the atoms, it would be −0.0007 meV per magnetic atom, in place of −0.0019.", "In its projected form, r²SCAN sees the spin density only along the direction that is being tested, so a tilt of the spins away from that direction has no exchange field.", "The finest k-mesh has 480 points, with a smearing of 0.05 eV. The directions are compared by their free energies at that smearing. The PAW data and the cutoff, of 594 eV, are the defaults of the DFT code."]}, "run_times": {"this_property": ["r²SCAN single point (20 atoms, 60 k-points, spin-polarised): 22 s on 4 vCPUs (Intel Xeon).", "NumPy and SciPy, dipolar sum over the spin density: 8 s on 4 vCPUs (Intel Xeon).", "r²SCAN single point with force-theorem magnetic anisotropy, continued from the converged state, 2 runs (20 atoms, 60 k-points, spin-polarised): 94 s and 7.5 min (480-point k-mesh for the non-self-consistent bands) on 4 vCPUs (Intel Xeon).", "Together these used 38 vCPU-minutes."]}}